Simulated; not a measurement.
{"film": "amorphous In–Ga–Zn oxide (In:Ga:Zn = 10:1:1)", "defect": "an oxygen vacancy", "method": "Plane-wave PAW DFT in VASP 6.6.1, with the potentials In_d, Ga_d_GW, Zn, O and H, at 450 eV, in a periodic amorphous cell of about 72 metal atoms, made self-consistent at the one k-point (¼, ¼, ¼). Each run begins with a rough one in PBEsol, which in a charged cell gives a BRMIX warning, as it starts from neutral atoms. Every run is a single point at a structure that r²SCAN relaxed in our DFT code, in a cell that a learned potential had quenched. A defect's structure is a minimum from a search about one site. It needn't be the lowest there, nor its charge the stable one. The cell has one defect for about 100 O, and a uniform background cancels any charge. Its O are matched to the perfect film's by the least movement, which also names any vacant site, and a distance from the defect is from the nearest of that site and its H. r²SCAN and LAK are meta-GGAs, and HSE06 is a screened hybrid. A quadrupole coupling, as NMR sees it, is C_Q = eQV_zz/h, where V_zz is the largest principal value in size of the electric field gradient at the nucleus, with the atoms at rest and no spin. η is that tensor's asymmetry, from 0 to 1, and near 1 the sign of C_Q means little. Q is 2.85783 for ²H, −25.58 for ¹⁷O, 772 for ¹¹⁵In, 107 for ⁷¹Ga and 122 for ⁶⁷Zn, in mb (Pyykkö, Mol. Phys. 116, 1328, 2018), the last good to 8%. The cores are frozen, so their polarisation is left out. The atoms described are any H, any hydroxyl's O, the nearest metal to any H on metal and, where electrons are trapped, the nearby metal or pair of metals whose spheres gain most s electrons in r²SCAN. Beside an H, those must also match the metals that hold the electrons in our DFT code. If that leaves no O or no metal, the most changed one is added, which is that within 4 Å whose 1s level the defect moves most, up or down. In, Ga and Zn count as bonded to O within 2.65, 2.35 and 2.5 Å, and to H within 2.45, 2.2 and 2.25, and H to O within 1.3.", "film's_making": "The film is modelled by 7 cubic, periodic and stoichiometric cells of 177 atoms, with no surface and no hydrogen of their own. A learned potential cooled each from a melt, at 30 K/ps from 1,900 to 700 K, at no pressure. Most compositions were cooled more slowly, but those like this one then tend to crystallise. 1 more of this film's cells was dropped for beginning to crystallise. r²SCAN relaxed the cells to zero pressure, though a cube keeps a shear stress of about 1 GPa, and aged them: it put a vacancy (neutral, and +2) or a proton at each O, or a hydride beside each metal atom, relaxed, undid that and relaxed again, and kept any form that was over 0.04 eV lower with no O–O or metal–metal bond. A wider search can still find lower ones. A sputtered or ALD film isn't made so, and its structure may differ.", "known_errors": "Against PySCF's r²SCAN with all electrons in 11 small molecules, the gradients at In, Ga and Zn were on average 10 to 12% too small with the usual potentials, and 2 to 4% with semicore ones, which free the next s and p shells. With either they were about 4% too small at O, and 3% too large at H. In four cells of amorphous InGaZnO₄, semicore potentials raised In's by 10%, Ga's by 9% and Zn's by 4%. No value here is corrected for that. In five defects' cells with the usual potentials, a cutoff of 600 eV or four k-points moved an element's in r²SCAN by under 1% on average. No larger cell was tried, and no second code has repeated a film.", "lab_check": "Against seven measured couplings of Zn, Ga and O in crystalline oxides and hydroxides, r²SCAN's median miss was 20%, which misses our bar of 15%, LAK's 20% and HSE06's 18%. r²SCAN's were 20 to 26% too small at three Ga, 43% at the one Zn, and up to 17% too large at three O. With semicore potentials, which we tried afterwards, its median miss was 18%. We found none at In or H, or in a film.", "series": "Quadrupole couplings: oxygen vacancies in amorphous In–Ga–Zn oxide (In:Ga:Zn = 10:1:1)", "cell": {"name": "cell 1, site 141", "atoms_with_no_defect": "In60 Ga6 Zn6 O105", "side_Å": 13.34, "film's_density_g/cm³": 6.57}, "charge": "0", "metals_about_the_vacant_site_in_the_perfect_film": "In4", "atoms_within_4_Å_of_the_defect_or_described_below,_by_their_numbers_in_this_cell,_xyz_in_Å": "the vacant site: 0.00 0.00 0.00; In 12: -0.05 -1.49 -1.21; In 39: 1.37 1.16 -1.05; In 30: -1.76 1.02 1.07; In 24: 0.99 -1.00 1.81; O 119: -0.59 0.21 2.65; O 73: 1.48 -2.29 0.09; O 140: -0.28 2.22 -1.91; O 166: -2.79 0.97 -0.80; O 80: -0.80 2.91 0.82; O 101: -1.81 -0.91 -2.55; O 100: -2.88 -0.88 1.26; O 97: 2.94 -0.40 1.42; O 116: -1.60 -2.86 -0.62; In 33: -3.05 -1.26 -0.84; O 126: 2.33 2.48 0.29; O 144: 3.07 0.03 -1.60; O 132: -0.30 -2.65 2.30; In 38: -1.89 1.22 -2.88; O 134: 0.79 -2.46 -2.78; In 20: 3.48 -1.55 -0.38", "about_this_form": ["In r²SCAN this form's highest filled level lies 0.3 to 0.7 eV under the conduction edge. "], "nuclei": [{"nucleus": "¹⁷O of atom 119", "is": "the most changed O within 4 Å", "neighbours_(and_how_many_O_each_metal_has)": "In at 2.13 Å (5 O), In at 2.16 Å (5 O), In at 2.28 Å (6 O), In at 2.42 Å (5 O)", "from_the_defect_Å": 2.72, "in_the_perfect_film": "In at 2.17 Å (6 O), In at 2.23 Å (6 O), In at 2.23 Å (6 O), In at 2.28 Å (5 O)", "moved_from_there_Å": 0.17, "in_the_perfect_film_in_r²SCAN": {"C_Q_MHz": -1.34, "η": 0.72}, "C_Q_MHz": {"r²SCAN": 1.85, "LAK": 1.68, "HSE06": 1.9}, "η": {"r²SCAN": 0.8, "LAK": 0.81, "HSE06": 0.79}}, {"nucleus": "¹¹⁵In of atom 12", "is": "a metal with a share of the trapped electrons", "neighbours": "O at 2.03, 2.15, 2.16 and 2.29 Å; nearest metal In at 3.01 Å", "from_the_defect_Å": 1.93, "in_the_perfect_film": "O at 2.00, 2.09, 2.11, 2.15 and 2.24 Å; nearest metal In at 3.05 Å", "moved_from_there_Å": 0.28, "s_electrons_gained_in_r²SCAN": 0.08, "in_the_perfect_film_in_r²SCAN": {"C_Q_MHz": 205, "η": 0.64}, "C_Q_MHz": {"r²SCAN": -162, "LAK": -173, "HSE06": -173}, "η": {"r²SCAN": 0.6, "LAK": 0.54, "HSE06": 0.59}}, {"nucleus": "¹¹⁵In of atom 39", "is": "a metal with a share of the trapped electrons", "neighbours": "O at 2.11, 2.11, 2.14 and 2.33 Å; nearest metal In at 3.01 Å", "from_the_defect_Å": 2.08, "in_the_perfect_film": "O at 2.07, 2.07, 2.10, 2.15 and 2.28 Å; nearest metal In at 3.15 Å", "moved_from_there_Å": 0.16, "s_electrons_gained_in_r²SCAN": 0.06, "in_the_perfect_film_in_r²SCAN": {"C_Q_MHz": 138, "η": 0.49}, "C_Q_MHz": {"r²SCAN": 199, "LAK": 198, "HSE06": 209}, "η": {"r²SCAN": 0.33, "LAK": 0.29, "HSE06": 0.34}}], "other_atoms_within_4_Å": {"columns": "the atom (and its neighbours), its distance from the defect in Å, C_Q in MHz in the perfect film in r²SCAN, the same here in r²SCAN, LAK and HSE06, and η here in r²SCAN", "rows": ["In 30 (5 O, was 6 O) 2.29 -34 157 155 165 0.37", "In 24 (5 O, was 6 O) 2.30 178 280 275 292 0.73", "O 73 (In4) 2.72 -2.06 -2.20 -1.94 -2.20 0.48", "O 140 (In4) 2.94 2.52 2.57 2.45 2.60 0.53", "O 166 (In4) 3.06 -1.72 2.10 1.99 2.18 0.85", "O 80 (In4) 3.13 -1.45 -1.86 -1.71 -1.96 0.46", "O 101 (In4) 3.26 1.17 1.51 1.46 1.58 0.36", "O 100 (In4) 3.27 2.08 1.76 1.63 1.87 0.63", "O 97 (In4) 3.29 1.34 -1.59 -1.49 -1.63 0.86", "O 116 (In3Zn) 3.34 2.15 2.35 2.19 2.51 0.82", "In 33 (5 O) 3.41 190 168 165 176 0.96", "O 126 (In4) 3.41 2.37 2.45 2.29 2.57 0.86", "O 144 (In3) 3.46 4.32 4.52 4.10 4.76 0.18", "O 132 (In4) 3.52 -1.80 1.76 1.73 -1.86 0.97", "In 38 (6 O) 3.65 139 154 153 162 0.24", "O 134 (In3) 3.80 3.79 3.96 3.61 4.23 0.22", "In 20 (6 O) 3.82 -182 -202 -201 -211 0.94"]}, "run_times": ["r²SCAN ground state, with core levels and field gradients, in VASP, 2 runs (176 to 177 atoms): 656 to 693 s each on 16 vCPUs (AMD EPYC, Intel Xeon).", "LAK ground state, with core levels and field gradients, in VASP (176 atoms): 919 s on 16 vCPUs (AMD EPYC).", "HSE06 ground state, with core levels and field gradients, in VASP (176 atoms): 2,219 s on 16 vCPUs (Intel Xeon)."]}